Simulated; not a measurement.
{"formula": "RaCoO2Cl", "space_group": "Cmcm", "property": "relaxed structure and formation energy", "method": {"name": "r²SCAN+U (U = 2.3 eV on Co)", "program": "dft", "known_error": "On oxides and halides with a U in our tests, it missed measured formation enthalpies by 0.03 eV per atom and volumes by 1% on average."}, "notes": ["DFT took every step of the relaxation. No distortion of lower symmetry was looked for, except any that an order of spins or orbitals brings, so the crystal may be unstable against one.", "The values with spin–orbit coupling rest on a further run, with no atom moved and the spins started along c. All the others leave it out.", "The hull is built from a list of measured and predicted phases of these elements, in the same method. Most of those were relaxed by a learned potential and then loosely by DFT, which in a few left the potential's cell as it was.", "The energies of the metals with a U, and of O₂, F₂ and Cl₂, each have a shift that is fitted to measured formation enthalpies.", "The formation energy is relative to bcc Ra, Co's fitted energy, O₂'s fitted energy and Cl₂'s fitted energy.", "Our list of phases has no other structure of this formula, so none was compared.", "Nearly all the compounds of Ra from which the hull is built are copies of like elements' compounds, so a missing competing phase is likelier than usual.", "Radium has no stable isotope, so this crystal is radioactive.", "In our tests on oxides, the gap in r²SCAN with a U missed measured ones by 0.5 eV on average, and was about as often too wide as too narrow.", "r²SCAN+U can choose the wrong magnetic order, or give one to a crystal that really has none."], "caution": "Some of these results are doubtful; see the notes after them.", "structure": {"cell": {"a": 5.878, "b": 13.921, "c": 5.408}, "sites": [["Ra", "4c", 0, 0.1283, 0.25], ["Co", "4c", 0, 0.4927, 0.25], ["O", "8e", 0.2906, 0, 0], ["Cl", "4c", 0, 0.7417, 0.25]], "relaxed_in": "r²SCAN+U (U = 2.3 eV on Co)", "before_relaxation": {"source": "a guess, made by putting other elements into another crystal's structure, with its cell estimated from like compounds, by learned potentials and a fit to DFT's volumes", "space_group": "Cmcm", "cell": {"a": 5.668, "b": 13.856, "c": 5.458}, "sites": [["Ra", "4c", 0, 0.1281, 0.25], ["Co", "4c", 0, 0.4933, 0.25], ["O", "8e", 0.2843, 0, 0], ["Cl", "4c", 0, 0.7406, 0.25]]}}, "values": {"formation_energy_eV_per_atom": -2.071, "energy_above_hull_meV_per_atom": 12, "band_gap_eV": 2.19, "gap_is_direct": true, "least_direct_gap_eV": 2.19, "density_g_per_cm3": 5.29, "volume_Å3_per_atom": 22.13, "magnetic_order": "antiferromagnetic", "kind_of_order_is_decided_in_this_method": true, "net_moment_μB_per_formula_unit": 0.0, "formation_energy_with_spin_orbit_eV_per_atom": -2.07, "band_gap_with_spin_orbit_eV": 2.19, "dimensions_of_bonding": 3, "is_polar": false, "nearest_neighbours_Å": {"Co–O": 1.83, "Ra–O": 2.82, "Ra–Cl": 3.25}, "neighbours": {"Ra": "4 O at 2.82 Å and 4 Cl (2 at 3.25 and 2 at 3.34 Å) [distorted RaO₄Cl₄ square antiprism]", "Co": "4 O at 1.83 Å [CoO₄ square, angles 84 to 95°]", "O": "2 Co at 1.83 Å (96° apart) and 2 Ra at 2.82 Å", "Cl": "4 Ra (2 at 3.25 and 2 at 3.34 Å)"}, "shortest_distances_of_other_pairs_Å": {"Co–Co": 2.71, "Ra–Co": 3.49}, "lowest_mixture_of_other_formulas": [{"formula": "Ra4OCl6", "space_group": "P6_3mc", "share_of_atoms": 0.367, "formation_energy_eV_per_atom": -2.889, "structure_is_by_analogy": true}, {"formula": "Co3O4", "space_group": "Fd-3m", "share_of_atoms": 0.35, "formation_energy_eV_per_atom": -1.309, "structure_is_from": "the Materials Project"}, {"formula": "RaCoO3", "space_group": "P6_3/mmc", "share_of_atoms": 0.208, "formation_energy_eV_per_atom": -1.898, "structure_is_by_analogy": true}, {"formula": "Ra3CoO5", "space_group": "I4/mcm", "share_of_atoms": 0.075, "formation_energy_eV_per_atom": -2.274, "structure_is_by_analogy": true}], "energy_above_that_mixture_meV_per_atom": 12}, "notes_on_the_results": {"notes": ["Two compounds that might be among its lowest competing phases, Ra₅Co₅O₁₃Cl (structure by analogy, space group P6_3/mmc, with 48 atoms in its primitive cell) and Ra₂Co₄O₇Cl (structure by analogy, space group R-3m, with 28 atoms in its primitive cell), went uncalculated, so the energy above the hull may be too low.", "Through its 4 O and 4 Cl, Ra shares edges with 6 Ra and 2 Co, and corners with 4 Ra and 4 Co. Through its 4 O, Co shares edges with 2 Ra and 2 Co, and corners with 4 Ra.", "The relaxed crystal is itself among the listed phases, one built by analogy with a form of BaCoO₂Cl.", "Occupations of the d shells' natural orbitals, out of 1 for each spin, with U = 2.3 eV on Co: Co, majority 1.00 × 3, 0.97, 0.55 and minority 1.00, 0.96, 0.37, 0.14 × 2.", "The electrons with a U may settle in several states, and this is the lowest that a search found in this cell.", "The band gap is direct, at the zone-boundary point k = (0.5, 0.5, 0.5). Here k is in the reciprocal axes of the conventional cell."]}, "run_times": {"relaxation_and_ground_state": ["r²SCAN+U single point, 24 runs: from 11 s (10 atoms, 36 k-points, light settings) to 3.0 min (10 atoms, 36 k-points, spin-polarised) on 4 vCPUs (Intel Xeon), summing to 20 min.", "r²SCAN+U single point, 4 runs (20 atoms, spin-polarised, light settings): from 14 s (18 k-points) to 39 s (50 k-points) on 16 vCPUs (Intel Xeon), summing to 93 s.", "r²SCAN+U search for the lowest filling of the orbitals, 3 runs (10 atoms, spin-polarised, light settings): from 18 s to 8.2 min (both of those: 3×3×3 k-mesh) on 4 vCPUs (Intel Xeon), summing to 12 min.", "r²SCAN+U relaxation (10 atoms, 48 k-points, spin-polarised, 10 steps): 3.8 min on 4 vCPUs (Intel Xeon).", "r²SCAN+U relaxation (10 atoms, 48 k-points, spin-polarised, 6 steps): 60 s on 16 vCPUs (Intel Xeon).", "r²SCAN+U single point with band energies, 2 runs (10 atoms, 200 k-points, spin-polarised): 46 s (bands at 28 k-points) and 61 s (bands at 73 k-points) on 16 vCPUs (Intel Xeon).", "r²SCAN+U single point with band energies (10 atoms, 36 k-points, bands at 11 k-points, spin-polarised): 59 s on 4 vCPUs (Intel Xeon).", "r²SCAN+U+SOC single point with band energies (10 atoms, 36 k-points, bands at 11 k-points): 93 s on 16 vCPUs (Intel Xeon).", "Together these used 4.0 vCPU-hours."]}}